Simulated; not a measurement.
{"formula": "CsMnGa2(PO4)3·2H2O", "space_group": "C2/c", "property": "relaxed structure and formation energy", "method": {"name": "r²SCAN+U (U = 1.7 eV on Mn)", "program": "dft", "known_error": "On oxides and halides with a U in our tests, it missed measured formation enthalpies by 0.03 eV per atom and volumes by 1% on average. Its competing phases and elements may have used any of our builds. Put on one zero, their energies agreed within 0.13 meV per atom in nine of ten, but about one magnetic run in fifty ended in another state."}, "notes": ["The hull is built from a list of measured and predicted phases of these elements, in the same method. Most of those were relaxed by a learned potential and then loosely by DFT, which in a few left the potential's cell as it was.", "The energies of the metals with a U, and of O₂, F₂ and Cl₂, each have a shift that is fitted to measured formation enthalpies.", "A label such as H1 counts that element's sites, in the structure's order.", "Our list of phases has no other structure of this formula, so none was compared.", "In our tests on oxides of divalent Mn or Ni, the gap in r²SCAN with a U was mostly too narrow, by up to 1.8 eV.", "r²SCAN+U can choose the wrong magnetic order, or give one to a crystal that really has none."], "caution": "Some of these results are doubtful; see the notes after them.", "values": {"formation_energy_eV_per_atom": -2.151, "energy_above_hull_meV_per_atom": 0, "band_gap_eV": 3.83, "gap_is_direct": true, "least_direct_gap_eV": 3.83, "density_g_per_cm3": 3.64, "volume_Å3_per_atom": 11.82, "magnetic_order": "ferromagnetic", "kind_of_order_is_decided_in_this_method": false, "net_moment_μB_per_formula_unit": 5.0, "dimensions_of_bonding": 3, "is_polar": false, "nearest_neighbours_Å": {"H–O": 0.98, "P–O": 1.51, "Ga–O": 1.86, "Mn–O": 2.08, "Cs–O": 3.09}, "neighbours": {"Cs": "12 O at 3.09 to 3.53 Å [6 more O at 4.12 to 4.22 Å]", "Mn": "6 O (2 at 2.08, 2 at 2.23 and 2 at 2.27 Å) [MnO₆ octahedron, angles 64 to 113°]", "Ga": "5 O at 1.86 to 2.01 Å [GaO₅ trigonal bipyramid]", "H1 and H2": "1 O at 0.98 Å, facing 1 O at 1.82 to 1.93 Å (O–H···O 167 to 170°)", "P1 and P2": "4 O at 1.51 to 1.56 Å", "O1 and O6": "1 P at 1.53 to 1.54 Å, 1 Ga at 1.87 to 1.95 Å (P–O–Ga 129 to 137°) and 1 Cs at 3.11 to 3.45 Å", "O2": "1 P at 1.55 Å, 1 Ga at 2.01 Å (P–O–Ga 132°) and 1 Mn at 2.27 Å", "O3": "1 P at 1.51 Å, 1 Mn at 2.08 Å (P–O–Mn 131°) and 2 Cs at 3.09 and 3.53 Å", "O4": "2 H at 0.98 Å (108° apart), 1 Mn at 2.23 Å and 1 Cs at 3.27 Å", "O5": "1 P at 1.56 Å and 1 Ga at 1.87 Å (P–O–Ga 131°)", "O7": "1 P at 1.54 Å, 1 Ga at 1.86 Å (P–O–Ga 140°) and 1 Cs at 3.50 Å"}, "shortest_distances_of_other_pairs_Å": {"Cs–Mn": 3.7, "Cs–P": 3.79, "Mn–Ga": 3.84}, "lowest_mixture_of_other_formulas": [{"formula": "GaPO4·H2O", "space_group": "C2/c", "share_of_atoms": 0.36, "formation_energy_eV_per_atom": -1.987, "structure_is_by_analogy": true}, {"formula": "Mn5(HPO4)2(PO4)2·4H2O", "space_group": "C2/c", "share_of_atoms": 0.223, "formation_energy_eV_per_atom": -1.94, "structure_is_from": "the Materials Project"}, {"formula": "CsGaP2O7", "space_group": "P2_1/c", "share_of_atoms": 0.189, "formation_energy_eV_per_atom": -2.494, "structure_is_by_analogy": true}, {"formula": "Cs2MnP2O7", "space_group": "Pnma", "share_of_atoms": 0.137, "formation_energy_eV_per_atom": -2.534, "structure_is_by_analogy": true}, {"formula": "GaO(OH)", "space_group": "Pnma", "share_of_atoms": 0.091, "formation_energy_eV_per_atom": -1.797, "structure_is_from": "the Materials Project"}], "energy_above_that_mixture_meV_per_atom": -21}, "measured": ["Measured at an unlisted temperature: a = 13.482 Å, b = 10.407 Å, c = 8.913 Å and β = 109.12° (Zeitschrift für Kristallographie - New Crystal Structures 226, 435, 2011; COD 8103264). The relaxed volume is the same. In the measured cell, the relaxed fractional coordinates put every atom but H within 0.04 Å of its measured place, and every H within 0.27 Å. A measured place of H is often rough, above all where it was found with X-rays, which hardly see H and put it too near the atom that it is bonded to.", "Measured: volume 11.82 Å³/atom (296 K, diffraction)."], "structure": {"cell": {"a": 13.51, "b": 10.38, "c": 8.91, "beta": 108.99}, "sites": [["Cs", "4e", 0, 0.1397, 0.25], ["Mn", "4e", 0, 0.7836, 0.25], ["Ga", "8f", 0.1705, 0.4256, 0.5756], ["H", "8f", 0.1654, 0.1212, 0.007], ["H", "8f", 0.1578, 0.2671, 0.0522], ["P", "4e", 0, 0.5047, 0.25], ["P", "8f", 0.2111, 0.1286, 0.6713], ["O", "8f", 0.0561, 0.4157, 0.3888], ["O", "8f", 0.0747, 0.4018, 0.7046], ["O", "8f", 0.0995, 0.1064, 0.6666], ["O", "8f", 0.1186, 0.1953, 0.9898], ["O", "8f", 0.208, 0.4118, 0.1664], ["O", "8f", 0.2295, 0.0477, 0.5376], ["O", "8f", 0.2369, 0.2721, 0.6575]], "relaxed_in": "r²SCAN+U (U = 1.7 eV on Mn)", "before_relaxation": {"source": "a measured one from the Crystallography Open Database", "space_group": "C2/c", "cell": {"a": 13.482, "b": 10.407, "c": 8.913, "beta": 109.12}, "sites": [["Cs", "4e", 0, 0.1397, 0.25], ["Mn", "4e", 0, 0.7817, 0.25], ["Ga", "8f", 0.1712, 0.4247, 0.5759], ["H", "8f", 0.152, 0.141, 0], ["H", "8f", 0.159, 0.249, 0.034], ["P", "4e", 0, 0.5039, 0.25], ["P", "8f", 0.2096, 0.1283, 0.6705], ["O", "8f", 0.0576, 0.415, 0.3874], ["O", "8f", 0.0737, 0.4028, 0.7028], ["O", "8f", 0.0976, 0.1073, 0.6652], ["O", "8f", 0.1199, 0.1981, 0.988], ["O", "8f", 0.2097, 0.4144, 0.1679], ["O", "8f", 0.2275, 0.0501, 0.5354], ["O", "8f", 0.2362, 0.2715, 0.6597]]}}, "notes_on_the_results": {"notes": ["DFT reaches this structure both by itself and after a learned potential has taken the relaxation's first steps. No distortion of lower symmetry was looked for, except any that an order of spins or orbitals brings, so the crystal may be unstable against one.", "The lowest orders that were compared lie within 1 meV per magnetic atom of each other, so in this method the crystal would order only below about 10 K, if at all, unless other pairs of spins couple more strongly.", "Through its 6 O, Mn shares an edge with 1 P, and corners with 2 Ga and 2 P. Through its 5 O, Ga shares corners with 1 Mn and 5 P. Through its 4 O, P1 shares an edge with 1 Mn, and corners with 4 Ga. Through its 4 O, P2 shares corners with 1 Mn and 3 Ga. That count leaves out Cs.", "The formation energy is relative to bcc Cs, Mn's fitted energy, α-Ga, H₂ molecules, black P (measured enthalpies usually start from red P or else from white P, which lies higher) and O₂'s fitted energy.", "The relaxed crystal is itself among the listed phases, one from the Materials Project, and the Materials Project or the COD lists a sample in its space group.", "The magnetic order is undecided, since the lowest states are too close to rank with confidence.", "The gap depends on the order: in r²SCAN+U and on the same k-points, another state, with opposed spins and no net moment, has a gap that is 0.06 eV wider.", "Occupations of the d shells' natural orbitals, out of 1 for each spin, with U = 1.7 eV on Mn: Mn, majority 1.00 × 3, 0.99 × 2 and minority 0.08 × 2, 0.03 × 2, 0.02.", "The band gap is direct, at Γ. Both edges of the gap belong to the majority spin."]}, "run_times": {"relaxation_and_ground_state": ["The learned potential PET-OMat, first guess at the structure, which DFT may not use (50 atoms): 26 s on 4 vCPUs (AMD EPYC).", "r²SCAN+U single point, 17 runs (spin-polarised): from 12 s (50 atoms, 18 k-points, light settings) to 51 s (50 atoms, 72 k-points) on 16 vCPUs (AMD EPYC), summing to 6.7 min.", "r²SCAN+U relaxation, 2 runs (50 atoms, spin-polarised): 29 s (18 k-points, 6 steps) and 46 s (12 k-points, 9 steps) on 16 vCPUs (AMD EPYC).", "r²SCAN+U single point with band energies, 2 runs (50 atoms, 72 k-points, spin-polarised): 39 s (bands at 5 k-points) and 75 s (bands at 69 k-points) on 16 vCPUs (AMD EPYC).", "Together these used 2.7 vCPU-hours."]}}